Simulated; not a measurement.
{"formula": "CoP3", "space_group": "Im-3", "property": "vacancy", "of": {"defect": "P vacancy", "charge": 0}, "method": {"name": "r²SCAN supercell, relaxed in a fixed cell", "program": "dft", "known_error": "In 25 pure metals the vacancy's energy was 0.3 eV from the measured one on average and up to 1.1 eV off; no alloy or metallic compound was checked, and of magnetic compounds only two oxides, whose O vacancies were 0.3 and 0.9 eV too high."}, "caution": "The crystal's structure or ground state is in some doubt; see the notes after the results.", "structure": {"cell": {"a": 7.69}, "sites": [["Co", "8c", 0.25, 0.25, 0.25], ["P", "24g", 0, 0.1455, 0.3478]], "relaxed_in": "r²SCAN", "starting_structure": "a measured one from the Crystallography Open Database"}, "values": {"formation_energy_with_its_atom_put_in_its_element_eV": null, "element_as": null, "change_of_net_moment_muB": null}, "ground_state": {"method": "r²SCAN", "program": "dft", "energy_above_hull_meV_per_atom": 0, "magnetic_order": "none"}, "notes_on_the_results": {"notes": ["Its energy isn't settled. It seems to shift the Fermi level of so small a supercell, which can make its energy far too high. In a supercell of 64 atoms that repeats every 10.9 Å, the calculation gave 3.60 eV for the vacancy, against black P (space group Cmce; measured enthalpies usually start from red P or else from white P, which lies higher). The cell's net moment changed by 0.88 μB. A lone vacancy's energy in this crystal may be very different, so nothing here counts as a value. A learned potential (PET-OMat) gave DFT its first guess.", "The remaining notes are on the crystal's structure and ground state.", "The ground state's bands, in r²SCAN, touch or overlap only slightly, and that functional can close a real gap."]}, "run_times": {"this_property": ["The learned potential PET-OMat, relaxations of a supercell with a vacancy (63 atoms, 1 defect position): 32 s on 16 vCPUs (AMD EPYC).", "r²SCAN relaxation in a fixed cell, 5 runs (16 k-points): from 24 s (63 atoms, 6 steps) to 77 s (63 atoms, spin-polarised, 6 steps) on 16 vCPUs (AMD EPYC), summing to 3.9 min.", "r²SCAN single point, 7 runs: from 7 s (16 atoms, 864 k-points) to 7.1 min (63 atoms, 6×6×6 k-mesh, spin-polarised) on 16 vCPUs (AMD EPYC), summing to 11 min.", "r²SCAN single point (16 atoms, 4×4×4 k-mesh): 6 s on 4 vCPUs (AMD EPYC).", "Together these used 4.2 vCPU-hours.", "Its runs, timed or not, include those on the perfect crystal, but not any shared ones behind its element's energy."]}}